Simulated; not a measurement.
{"material": "amorphous Al₅₅Hf₂₄Si₂₁ oxynitride with 28% N", "nominal_atomic_percent": {"Al": 21.88, "Hf": 9.55, "N": 16.86, "O": 43.35, "Si": 8.36}, "how_its_cells_were_made": "The learned potential PET-MAD-S 1.6 cooled 6 melts of about 100 atoms (starting temperature 4000 to 4500 K) at 88 to 99 K/ps, with its pressure corrected to DFT's, to 45% of their starting temperature, and then to 300 K in a few ps. VASP, in r²SCAN+rVV10 without spin, then relaxed each glass's atoms and volume at 0 K. Springs kept the hot anions from pairing. So fast a quench leaves more disorder than a real glass has, and the composition may really crystallise or unmix.", "cell": "Number 6 of 6. One cell's values scatter about the glass's.", "atoms_in_the_cell": {"Al": 22, "Hf": 10, "N": 18, "O": 44, "Si": 9}, "structure": {"method": "A learned potential's quench, last relaxed in r²SCAN+rVV10 by our DFT code.", "cubic_cell_side_angstrom": 10.618, "positions_angstrom": {"Al": [[1.75, 1.63, 4.21], [10.09, 6.03, 2.52], [1.47, 0.26, 1.6], [1.47, 2.48, 10.1], [4.17, 3.82, 3.52], [9.94, 5.17, 10.47], [5.96, 2.37, 5.73], [2.6, 9.29, 4.36], [5.35, 1.18, 8.96], [4.72, 6.15, 1.29], [5.93, 10.29, 3.86], [4.1, 0.55, 5.86], [2.16, 0.03, 9.12], [9.9, 6.84, 8.52], [0.06, 8.88, 7.03], [6.57, 2.58, 3.14], [4.13, 1.6, 1.14], [7.67, 7.35, 0.84], [7.54, 5.07, 2.37], [5.7, 5.31, 5.14], [1.24, 3.42, 1.91], [2.44, 6.52, 3.08]], "Hf": [[7.06, 10.29, 0.98], [9.29, 1.97, 3.3], [2.41, 6.15, 7.73], [0.85, 4.29, 4.96], [7.45, 9.28, 8.44], [8.79, 9.2, 4.73], [3.38, 3.03, 7.22], [1.69, 7.51, 0.22], [4.44, 8.58, 9.14], [0.54, 1.29, 7.01]], "N": [[4.04, 7.75, 0.58], [7.32, 5.34, 5.93], [7.64, 2.54, 4.88], [4.68, 3.74, 5.4], [2.92, 8.25, 2.91], [8.83, 5.8, 1.15], [10.26, 7.89, 3.27], [9.67, 4.54, 5.75], [8.33, 8.83, 1.68], [5.88, 8.7, 7.46], [1.92, 2.08, 8.39], [4.19, 9.49, 5.25], [9.21, 5.19, 8.77], [1.42, 6.19, 4.58], [9.54, 7.44, 5.68], [6.84, 9.1, 4.92], [2.52, 1.48, 5.87], [6.67, 8.66, 10.19]], "O": [[7.63, 3.23, 7.39], [1.22, 6.17, 1.81], [9.63, 10.49, 3.25], [0.71, 7.23, 7.55], [2.67, 2.65, 0.88], [9.25, 8.45, 8.2], [6.41, 6.39, 1.67], [3.57, 7.64, 7.67], [6.12, 4.47, 3.43], [8.6, 0.67, 0.15], [10.6, 4.21, 2.98], [2.33, 8.97, 9.68], [7.99, 3.03, 9.85], [9.68, 1.54, 8.39], [0.12, 2.11, 4.92], [8.59, 5.87, 3.66], [2.22, 6.04, 9.63], [1.96, 0.1, 3.45], [10.5, 6.94, 10.17], [5.08, 6.92, 5.28], [5.52, 1.01, 0.18], [3.78, 5.42, 2.71], [0.56, 9.36, 1.26], [5.09, 1.49, 7.06], [0.46, 3.78, 0.24], [2.34, 3.25, 3.54], [3.31, 10.54, 1.33], [5.4, 9.57, 2.31], [7.15, 0.81, 2.84], [1.1, 10.16, 7.74], [1.2, 8.77, 5.4], [5.3, 1.15, 4.61], [4.74, 2.84, 9.07], [4.05, 4.89, 8.06], [1.27, 0.76, 10.49], [8.03, 3.23, 2.28], [6.48, 4.98, 9.02], [4.58, 4.86, 0.16], [0.52, 1.77, 2.27], [4.87, 2.51, 2.45], [1.94, 4.35, 6.67], [9.67, 10.21, 6.2], [7.13, 0.72, 8.68], [4.01, 10.59, 8.87]], "Si": [[8.74, 5.98, 5.31], [7.87, 4.22, 8.71], [5.45, 8.43, 5.8], [8.14, 3.81, 5.94], [0.4, 7.5, 4.73], [3.93, 8.98, 1.79], [9.88, 9.13, 2.2], [8.45, 1.53, 9.42], [4.98, 4.44, 9.32]]}}, "density": {"method": "The volume that VASP's r²SCAN+rVV10 gave after the learned potential's quench.", "known_error": "It was 4% from the measured density (root mean square) in 45 oxide glasses and dense films.", "g_per_cm3": 4.98}, "thermal_conductivity": {"method": "Calculated by the harmonic theory of Allen and Feldman, in r²SCAN+rVV10 without spin, by our plane-wave PAW DFT code. That relaxed the cell's atoms again at its volume, to 0.003 eV/Å, and found its force constants by perturbation theory, at 500 eV and Γ. They were interpolated to 4×4×4 wavevectors, with the long-ranged forces of the Born charges. A mode's diffusivity sums its couplings to the others by the heat flux, and we gave that sum's delta function a Gaussian's standard deviation of 1.4 meV, which is four spacings of the lower half of the modes. The modes have Bose–Einstein statistics, and the structure is frozen at every temperature. Anharmonicity, the long free paths of sound waves, any electrons' heat and a film's interfaces are left out.", "known_error": "It usually reads low, and it failed its check on films. For about 55 bulk oxide glasses at room temperature, it gave a median 0.8 of the measured value, and 0.65 to 1.1 for eight in ten. About a quarter of those were measured as diffusivities, which we multiplied by our own heat capacities. For 19 oxide and nitride films the median was 0.8 too, but that range was 0.5 to 1.6, and it predicted the changes between one laboratory's films no better than assuming none. In–Zn and In–Ga–Zn oxides read 0.45 to 0.75, and no oxide of Hf or Zr could be checked. Other temperatures are nearly unchecked, and the cold values can be much lower still, as Si₃N₄'s was at 100 K.", "at_300_k_w_per_m_k": 0.951, "along_x_y_and_z_at_300_k_w_per_m_k": [0.968, 1.02, 0.865], "by_temperature_w_per_m_k": {"100 K": 0.384, "150 K": 0.585, "200 K": 0.743, "250 K": 0.862, "300 K": 0.951, "400 K": 1.07, "500 K": 1.14, "600 K": 1.18}}, "dielectric_response": {"method": "Perturbation theory in r²SCAN+rVV10 by our DFT code, on a shifted 2×2×2 mesh, with the ions' part from the harmonic modes at Γ. One soft mode can dominate that part in a cell.", "known_error": "These weren't themselves checked against measurements. In 356 oxide cells both constants were a median 2% above those of a method in VASP, whose static constant erred by about 25% against measured oxides. That one was 1.6 to 1.8 times too high for five of nine films with much La or Zr, and only 0.4 to 0.6 of the four highest measured constants, those of Nb₂O₅, SrTa₂O₆, LaLuO₃ and a bismuth borate.", "electronic_dielectric_constant": 3.69, "static_dielectric_constant": 14.0, "mean_born_charges_e": {"Al": 2.85, "Hf": 4.48, "N": -2.45, "O": -2.11, "Si": 3.26}}, "run_times": ["r²SCAN+rVV10 relaxation, perturbation theory with a field and Allen–Feldman sums in our DFT code (103 atoms): 565 s on 16 vCPUs (AMD EPYC)."]}